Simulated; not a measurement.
{"formula": "Sc2Mn3Si", "space_group": "C2", "property": "magnetic ground state among collinear orders", "method": {"name": "r²SCAN", "program": "dft", "known_error": "On metals of V to Ni other than oxides and halides in our tests, it told rightly whether a magnet has a net moment or is an antiferromagnet in 82 of 96, made strong magnets' net moments 14% too large on average, and gave moments to 13 of 22 that have no magnetic order. Its competing phases and elements may have used any of our builds. Put on one zero, their energies agreed within 0.13 meV per atom in nine of ten, but about one magnetic run in fifty ended in another state."}, "notes": ["The moments are spins alone, and a site's is that within a sphere whose radius is about 0.4 of its atom's shortest bond.", "A label such as Mn1 counts that element's sites, in the structure's order.", "Plain r²SCAN's moments in the antiferromagnetic metals that we tested were about right where the measured ones are large, but 1 to 2 μB too high where those are about 2 μB or less. Plain r²SCAN also gives moments, small or large, to many metals that have no magnetic order.", "r²SCAN's large moments on Mn made several metals' volumes over 5% too large in our tests."], "caution": "Some of these results are doubtful; see the notes after them.", "values": {"magnetic_order": "antiferromagnetic", "kind_of_order_is_decided_in_this_method": true, "net_moment_μB_per_formula_unit": 0.0, "site_moments_μB": {"Sc": [0.2, -0.2], "Mn1": [3.38, -3.38], "Mn2": [3.35, -3.35]}, "list_of_orders": [{"order": "the ground state's order (spins opposed in 2/3 of the Mn–Mn pairs at 2.66 Å, 2/3 at 4.38 Å and 1/3 at 4.61 Å)", "energy_meV_per_magnetic_atom": -37}, {"order": "spins opposed in 2/3 of the Mn–Mn pairs at 2.66 Å, 2/3 at 4.38 Å and 2/3 at 4.61 Å", "energy_meV_per_magnetic_atom": -35}, {"order": "parallel spins on Mn with Sc opposed", "energy_meV_per_magnetic_atom": 0}, {"order": "spins opposed in 2/3 of the Mn–Mn pairs at 2.66 Å, 1/3 at 4.38 Å and 1/3 at 4.61 Å", "energy_meV_per_magnetic_atom": 4.4}]}, "structure": {"cell": {"a": 8.892, "b": 5.205, "c": 5.138, "beta": 123.96}, "sites": [["Sc", "4c", 0.1264, 0, 0.881], ["Mn", "2a", 0, 0.4995, 0], ["Mn", "4c", 0.2466, 0.2713, 0.4968], ["Si", "2b", 0, 0.5335, 0.5]], "relaxed_in": "r²SCAN", "starting_structure": "a calculated one from the Alexandria database"}, "ground_state": {"method": "r²SCAN", "program": "dft", "energy_above_hull_meV_per_atom": 47}, "notes_on_the_results": {"notes": ["By their coarse meshes of k-points, the list's energies can be several meV off.", "The crystal's relaxation began in space group R-3m with 6 atoms in the primitive cell, and didn't keep that symmetry.", "Another structure of this formula, one from the Materials Project in space group P6_3/mmc, lies 8 meV per atom below the crystal.", "Spins are opposed in all of the Mn1–Mn2 pairs at 2.55 Å and in all of the Mn2–Mn2 pairs at 2.60 Å.", "This is the lowest state found from nine collinear starts. The list's distances and energies, per Mn, are from rougher runs with fewer k-points, on the structure relaxed from parallel spins. With the two compared states relaxed and with the full k-points, this state lies 79 meV per Mn below the state whose large Mn spins are parallel. The list leaves out further states, from +19.8 up.", "By our own fit to the orders' energies, the Mn–Mn pairs at 2.66 Å favour opposed spins, yet this order has 1/3 of them parallel. So a non-collinear order, which this search leaves out, is likely to be lower.", "This order ends lower than in the list, after a relaxation that strains the crystal by up to 2.3% and shifts atoms by up to 0.11 Å."]}}